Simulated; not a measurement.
{"formula": "K2NaLuF6", "space_group": "Fm-3m", "property": "band gap under pressure", "method": {"name": "r²SCAN, from cells of slightly less and more volume with the shape and atoms relaxed, at 0 K", "program": "dft", "known_error": "In our tests of r²SCAN on nine mostly stiff crystals without moments, the gap's dE/d ln V was on average 1.0 eV from the measured one and its dE/dP 7 meV per GPa, though a soft crystal's error per GPa can be many times that."}, "notes": ["The remaining notes are on the crystal's structure and ground state.", "r²SCAN puts Lu's filled 4f levels above fluorine's 2p band, so a fluoride's gap can be too narrow in r²SCAN. In our tests two Lu fluorides' gaps lay 1.2 to 1.3 eV under those with Y in place of Lu, against 0.2 to 0.3 in HSE06.", "The gap of a halide in r²SCAN is typically 25 to 35% too narrow, by our tests."], "structure": {"cell": {"a": 8.648}, "sites": [["K", "8c", 0.25, 0.25, 0.25], ["Na", "4a", 0, 0, 0], ["Lu", "4b", 0.5, 0.5, 0.5], ["F", "24e", 0.2557, 0, 0]], "relaxed_in": "r²SCAN", "starting_structure": "a calculated one from the Open Quantum Materials Database"}, "values": {"gap_slope_with_pressure_meV_per_GPa": 46.0, "gap_slope_with_log_volume_eV": -2.02, "least_direct_gap_slope_with_log_volume_eV": -2.02, "hydrostatic_bulk_modulus_GPa": 44.0}, "ground_state": {"method": "r²SCAN", "program": "dft", "energy_above_hull_meV_per_atom": 30, "band_gap_eV": 6.13, "magnetic_order": "none"}, "notes_on_the_results": {"notes": ["With 2% less and more volume (steps of 0.02 in ln V), and the shape and atoms relaxed, the pressure changes by +0.93 and −0.83 GPa, which is a bulk modulus of 44.0 GPa.", "The r²SCAN gap changes by +41 meV when squeezed and by −40 meV when stretched, so dE/d ln V is −2.02 eV and dE/dP is 46.0 meV per GPa.", "The gap stays direct, so the least direct gap has nearly the same slope.", "The remaining notes are on the crystal's structure and ground state.", "Another structure of this formula, one built by analogy with a form of K₂NaInF₆, in space group P2_1/c, lies 18 meV per atom below the crystal."]}, "run_times": {"this_property": ["r²SCAN relaxation in a fixed cell, 3 runs (10 atoms, 6×6×6 k-mesh): from 8 s (1 step) to 13 s (3 steps) on 4 vCPUs (Intel Xeon), summing to 33 s.", "r²SCAN single point with band energies, 3 runs (10 atoms, 4×4×4 k-mesh, bands at 22 k-points): 6 s each on 4 vCPUs (Intel Xeon), summing to 18 s.", "Together these used 3.4 vCPU-minutes."]}}